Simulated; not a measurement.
{"title": "A matched pair for the selective deposition of Mo: Mo(NtBu)₂(NMe₂)₂, with BuSH as the inhibitor, on Mo(110) and on SiO₂", "precursor": "Mo(NtBu)₂(NMe₂)₂ [bis(tert-butylimido)bis(dimethylamido)molybdenum]", "inhibitor": "BuSH [butanethiol]", "co-reactant": "H₂ [hydrogen]", "series": ["Selective deposition: each precursor, after BuSH [butanethiol], on two surfaces. The first is bare Mo(110), and the second is amorphous SiO₂ with 4.1 OH per nm²", "Selective deposition: Mo(NtBu)₂(NMe₂)₂ [bis(tert-butylimido)bis(dimethylamido)molybdenum], after each inhibitor, on two surfaces. The first is bare Mo(110), and the second is amorphous SiO₂ with 4.1 OH per nm²"], "method": "Plane-wave PAW DFT, on periodic slabs. Learned potentials quenched any glass and proposed the poses and paths, and r²SCAN+rVV10 refined the lowest, so it gives the structures, bond lengths and charges. The other functionals' energies are single points on those structures, with hybrids only where the slab has a gap. A lower pose or path may exist, and only a few sorts of first reaction were searched. On a layer those were up to three sorts at what is left of the surface, and one attack on the inhibitor.", "known_errors": "Such calculations failed our test of whether they predict a measured selectivity. A kinetic rule, which we fixed beforehand, turned their energies into a call of growth on one surface, on the other, or with no selectivity. It was right for 22 of 50 published cases (44%), where always saying “no selectivity” is right for 25. Of the 25 selective cases it got 6 and had 3 backwards, and it called 9 of the other 25 selective. Where all the functionals agreed it was right for 19 of 38. On 24 further cases it got 11, as does that same guess. This tests the slabs, the energies and that rule together, and says nothing of any one energy's accuracy. The simpler comparisons of rates that are given here weren't tested themselves, and neither they nor the methods' agreement should be read as a forecast of whether or where a film grows. Each surface is one small, ideal patch, which is taken to stay as it is. A rate is that of the most reactive site that was found, however scarce, so a face with few such sites can seem as reactive as one with many. Steps, grain boundaries, dirt, later reactions, the precursor's decomposition in the gas and the growth of nuclei are left out, so a ratio of first steps' rates isn't a film's selectivity. This method's transition states missed our check against measurements: r²SCAN+rVV10 put 18 of 19, mostly of small molecules on silicon and metals, lower against the gas than experiments do, and was off by 0.38 eV on average (76% of their mean size, or 3.7 decades in a rate at 250 °C), and rev-vdW-DF2 by 0.30 eV (59%). A second check judged r²SCAN+rVV10's mean errors by pass marks that we fixed beforehand. Its measurements are mostly of small molecules, and its desorptions mostly of weakly bound ones, near 200 K. The 55 free-energy barriers to desorption from metals were 22% off, mostly too high, which passes, but is no better than guessing one value for all (rev-vdW-DF2 was 30% off, mostly too low, and misses). Without Au and Ag r²SCAN+rVV10's error is 32%, which would miss. The 31 on bare oxides and graphite were 18% off, which passes (rev-vdW-DF2 was 29% off, and misses). The 20 prefactors of desorption were 1.5 decades off, mostly too high, which only just passes, but is no better than guessing one value for all. The 16 free-energy barriers to a first reaction on metals were 26% off, mostly too low, which misses (rev-vdW-DF2 was 26% off, mostly too low, and misses). The 14 free-energy barriers to a layer's decomposition on metals were 51% off, mostly too high, which misses, and is no better than guessing one value for all (rev-vdW-DF2 was 50% off, and misses). The worst was four times too high, in a perfect layer that left its fragments no free site, and 3 more layers gave no value. The 10 chances that a precursor reacts at a collision were 4.2 decades off, too high in 8, which misses, and is no better than guessing one value for all (rev-vdW-DF2 was 4.0 decades off, too high in 8, and misses). About half of those references are our estimates from the dose that saturates a face, whereas the calculation is for its best site. The 12 chances that H₂ or CH₄ reacts at a collision with a metal were 1.6 decades off, too high in 12, which passes (rev-vdW-DF2 was 1.0 decades off, too high in 10, and passes). The 43 full layers' densities were 27% off, which misses. On metals the outcome was right for 42 of 43 molecules that react on heating, and 18 of 27 that leave whole, which misses. Another 5 of its slowest cases hadn't ended. No rate was checked for a precursor of Mo, Ru or Hf, on a native oxide, or for any precursor on a layer. The SiO₂ slab isn't in its lowest form. The values here count from the slab as it was prepared, unless they say otherwise.", "definitions": "Energies are electronic ones, in eV, with no zero-point term. A binding energy, a top and a reaction energy count from the surface and the molecule apart, and are negative where they lie lower. A reaction's top is its highest saddle, or what stands in for one, and its products may lie higher still. Its barrier is that top above the whole molecule's bound state, as it's given. No barrier was searched between that state and the gas or a path's start, so the desorption barrier is taken as the binding's size. A reaction's values are those of the site where its path was followed, and its product may lie lower at another. A table of the fastest reaction's rates takes each method's own fastest at each temperature. But on a layer each reaction's way in from the gas was followed too, and gives the top where it's the harder step. A layer's loss counts from the intact layer, with any co-reactant apart. It's that of one of the better-held molecules, so a weaker one may go sooner, and the last ones later. A method that has no value for it is given r²SCAN+rVV10's in the fates. Those and the uptakes are a freshly dosed layer's, before any co-reactant. A star marks what is bound to the surface, and ·H a molecule or ligand that has taken up a hydrogen.", "rates": {"about": "Rates are by transition-state theory, from each named method's energies on r²SCAN+rVV10's structures, with a value for each temperature. The spread is the range of the methods' logarithms. rev-vdW-DF2 and optB88-vdW are close kin, so their agreement shows little. Gases are ideal, with their translation, rigid rotation, symmetry number and spin. Calculated vibrations are r²SCAN+rVV10's harmonic ones, of the whole molecule and of the surface's light atoms that it engages. A small imaginary one counts as real, and any under 50 cm⁻¹ is raised to that. Estimated vibrations come from a rule of ours, which turns a gas's rigid motions into soft vibrations and is fitted to calculated ones, so their prefactors are only typical ones. On 919 calculated states, most of them outside that fit, it misses the free energy's thermal part by 12% on average (about 13-fold in a rate at 280 °C), and by far more with bulky ligands, so it's shifted to match a like calculated state where there is one. For a bulky precursor that is bonded or reacting on an insulator's layer, that shift instead comes from fits of ours to how tightly its structure is held, made on about 4,000 calculated states. With each face left out in turn, they miss those states' thermal part by 5% on average (about threefold in a rate at 250 °C). They're less sure in the most crowded states, and at a top that is no saddle. On a conductor's layer the same fits are used, and are less sure, since they were made on insulators. They're corrected there by half of their mean miss on the clean face, for that precursor or else for others. Every site is taken to cover 0.2 nm², to match the calculated one, to ignore its neighbours and to trap each molecule that strikes it while it's empty. Desorption follows from that by detailed balance. “At once” marks a constant over kT/h, about 10¹³ s⁻¹, where this theory fails and no spread is given. A reaction's rate is how fast an unreacted site is converted for good, if that were its only reaction. A product can fall back until its by-product leaves, or until a further step uses it up, which is assumed to take a second. Only the time that a site spends unreacted is counted, so a rate can exceed that step's. A reaction with no barrier, whose product lies below the bound molecule, is taken straight from the gas, with no wait as that molecule, so its rate is an upper limit. A layer's group that leaves as a molecule counts as lost only once it's in the gas. An H atom that splits off an arriving molecule on a metal is assumed not to return. The rate includes the wait for a molecule, so it can't exceed the collisions, and methods that all reach that limit may still differ on the barrier. Tunnelling, other conformers and a weakly bound molecule's free gliding are left out, so the spread isn't the whole error. These are single steps on an ideal face, and not rates of growth.", "celsius": [150, 250, 350], "pressures_Pa": {"precursor": 10, "inhibitor": 100, "co-reactant": 100}}, "surfaces": {"Mo(110)": {"is": "bare Mo(110)", "work_function_eV": {"r²SCAN+rVV10": 4.75}}, "SiO₂": {"is": "amorphous SiO₂ with 4.1 OH per nm²", "note": "This is one patch of 1.5 nm² of one glass, whose sites differ from each other and from other patches'. It has strained small rings, and hollows about 5 Å deep.", "slab's_band_edges_from_the_vacuum_eV": {"r²SCAN+rVV10": {"highest_filled": -8.15, "lowest_empty": -1.93}, "HSE06-D3(BJ)": {"highest_filled": -9.09, "lowest_empty": -1.75}}}}, "precursor_on_the_clean_surfaces": {"Mo(110)": {"cell": "1.54 nm², 88 atoms before the gas, 3×3 k-points and 510 eV", "whole_molecule": {"held_by": "4 bonds between its N and the face's Mo and 4 bonds between its Mo and the face's Mo", "shortest_distances_Å": {"its N to the face's Mo": 1.97, "its Mo to the face's Mo": 2.65}, "its_most_stretched_bond": "Mo–N, by 18%", "bader_charge_of_the_bound_molecule_e": -1.7, "binding_energy_eV": {"r²SCAN+rVV10": -5.3, "rev-vdW-DF2": -4.66, "optB88-vdW": -4.65, "spread": "0.65 eV (12%)"}, "vibrations": "calculated", "desorption": {"log10_prefactor_per_second_at_250_C": 24.0, "log10_rate_constant_per_second": {"r²SCAN+rVV10": [-39.7, -27.5, -19.2], "rev-vdW-DF2": [-32.1, -21.3, -14.1], "optB88-vdW": [-31.9, -21.2, -14.0], "spread": [7.8, 6.3, 5.2]}}}, "fastest_reaction_by_r²SCAN+rVV10_at_250_C": {"equation": "Mo(NtBu)₂(NMe₂)₂ → Mo(NtBu)(NMe₂)₂* + NtBu*", "sort": "scission of its Mo–NtBu bond", "lengths_at_its_top_Å": {"Mo–N, parting": 3.67}, "bader_charge_of_the_gas's_atoms_at_its_end_e": -1.91, "reaction_energy_eV": {"r²SCAN+rVV10": -6.19, "rev-vdW-DF2": -5.48, "optB88-vdW": -5.5, "spread": "0.71 eV (11%)"}, "vibrations": "calculated", "log10_prefactor_per_second_at_250_C": 13.8}, "other_reactions": [{"equation": "Mo(NtBu)₂(NMe₂)₂ → Mo(NtBu)₂(NMe₂)* + NMe₂*", "doubts": ["Some of these results are doubtful; see the notes after them."], "r²SCAN+rVV10": {"reaction_energy_eV": -5.79}, "notes_on_the_results": {"doubts": ["Its reaction energy is that of a lower form of the product, to which no way was calculated."]}}, {"equation": "Mo(NtBu)₂(NMe₂)₂ → C₁₂H₂₉MoN₄* + H*, by C–H scission", "doubts": ["Some of these results are doubtful; see the notes after them."], "r²SCAN+rVV10": {"reaction_energy_eV": -6.25}, "notes_on_the_results": {"doubts": ["Another proposed path, which might be lower, came to nothing in DFT.", "Its reaction energy is that of a lower form of the product, to which no way was calculated."]}}]}, "SiO₂": {"cell": "1.45 nm², 101 atoms before the gas, 1×1 k-points and 540 eV", "whole_molecule": {"held_by": "2 hydrogen bonds between its N and the face's H", "shortest_distances_Å": {"its N to the face's H": 1.77}, "bader_charge_of_the_bound_molecule_e": 0.15, "binding_energy_eV": {"r²SCAN+rVV10": -1.36, "rev-vdW-DF2": -1.24, "optB88-vdW": -1.6, "HSE06-D3(BJ)": -1.43, "ωB97M-V": -1.3, "spread": "0.36 eV (26%)"}, "vibrations": "calculated", "desorption": {"log10_prefactor_per_second_at_250_C": 21.2, "log10_rate_constant_per_second": {"r²SCAN+rVV10": [6.0, 8.9, 10.9], "rev-vdW-DF2": [7.5, 10.1, 11.9], "optB88-vdW": [3.1, 6.6, 8.9], "HSE06-D3(BJ)": [5.2, 8.3, 10.3], "ωB97M-V": [6.7, 9.5, 11.4], "spread": [4.4, 3.5, 3.0]}}}, "fastest_reaction_by_r²SCAN+rVV10_at_250_C": {"equation": "O–H* + Mo(NtBu)₂(NMe₂)₂ → O–Mo(NtBu)₂(NMe₂)* + HNMe₂", "doubts": ["Some of these results are doubtful; see the notes after them."], "sort": "exchange of its NMe₂ with the face's O–H", "reaction_energy_with_the_by_product_in_the_gas_eV": {"r²SCAN+rVV10": -1.48, "rev-vdW-DF2": -1.34, "optB88-vdW": -1.65, "HSE06-D3(BJ)": -1.62, "ωB97M-V": -1.53, "spread": "0.31 eV (21%)"}, "desorption_barrier_of_the_by_product_eV": {"r²SCAN+rVV10": 0.76, "rev-vdW-DF2": 0.64, "optB88-vdW": 0.73, "HSE06-D3(BJ)": 0.6, "ωB97M-V": 0.75, "spread": "0.16 eV (21%)"}, "vibrations": "calculated", "notes_on_the_results": {"doubts": ["No barrier was found on the path to its product, so its rate is an upper limit."]}}, "other_reactions": [{"equation": "O–H* + Mo(NtBu)₂(NMe₂)₂ → O–Mo(NtBu)(NHtBu)(NMe₂)₂*", "doubts": ["Some of these results are doubtful; see the notes after them."], "r²SCAN+rVV10": {"reaction_energy_eV": -1.75}, "notes_on_the_results": {"doubts": ["At 250 °C its product mostly falls back.", "Another proposed path, which might be lower, came to nothing in DFT."]}}]}}, "inhibitor_on_the_clean_surfaces": {"Mo(110)": {"cell": "1.12 nm², 64 atoms before the gas, 3×3 k-points and 510 eV", "whole_molecule": {"held_by": "2 bonds between its S and the face's Mo", "shortest_distances_Å": {"its S to the face's Mo": 2.42}, "bader_charge_of_the_bound_molecule_e": -0.24, "binding_energy_eV": {"r²SCAN+rVV10": -2.05, "rev-vdW-DF2": -1.85, "optB88-vdW": -1.84, "spread": "0.21 eV (10%)"}, "vibrations": "calculated", "desorption": {"log10_prefactor_per_second_at_250_C": 18.1, "log10_rate_constant_per_second": {"r²SCAN+rVV10": [-5.5, -0.9, 2.1], "rev-vdW-DF2": [-3.1, 1.0, 3.7], "optB88-vdW": [-2.9, 1.1, 3.8], "spread": [2.6, 2.0, 1.7]}}}, "fastest_reaction_by_r²SCAN+rVV10_at_250_C": {"equation": "BuSH → SBu* + H*, by S–H scission", "sort": "scission of its S–H bond", "lengths_at_its_top_Å": {"S–H, parting": 1.41}, "bader_charge_of_the_gas's_atoms_at_its_end_e": -1.1, "vibrations": "calculated", "log10_prefactor_per_second_at_250_C": 12.3}, "other_reactions": [{"equation": "BuSH → C₄H₉S* + H*"}, {"equation": "BuSH → C₄H₉S* + H*, by C–H scission"}]}, "SiO₂": {"cell": "1.45 nm², 101 atoms before the gas, 1×1 k-points and 540 eV", "whole_molecule": {"held_by": "2 hydrogen bonds between its S and the face's H", "shortest_distances_Å": {"its S to the face's H": 2.17}, "bader_charge_of_the_bound_molecule_e": 0.09, "binding_energy_eV": {"r²SCAN+rVV10": -0.94, "rev-vdW-DF2": -0.9, "optB88-vdW": -1.14, "HSE06-D3(BJ)": -1.03, "ωB97M-V": -0.94, "spread": "0.24 eV (26%)"}, "vibrations": "calculated", "desorption": {"log10_prefactor_per_second_at_250_C": 17.4, "log10_rate_constant_per_second": {"r²SCAN+rVV10": [7.6, 9.5, 10.8], "rev-vdW-DF2": [8.1, 9.9, 11.1], "optB88-vdW": [5.2, 7.5, 9.1], "HSE06-D3(BJ)": [6.5, 8.6, 10.0], "ωB97M-V": [7.6, 9.5, 10.8], "spread": [2.9, 2.4, 2.0]}}}, "fastest_reaction_by_r²SCAN+rVV10_at_250_C": {"equation": "OH* + BuSH → SBu* + H₂O", "sort": "condensation of its S–H with the face's O–H group", "lengths_at_its_top_Å": {"S–H, parting": 1.68, "Si–O, parting": 1.74, "H–O, forming": 1.16, "Si–S, forming": 2.47}, "desorption_barrier_of_the_by_product_eV": {"r²SCAN+rVV10": 0.2, "rev-vdW-DF2": 0.06, "optB88-vdW": 0.13, "HSE06-D3(BJ)": 0.06, "ωB97M-V": 0.17, "spread": "0.14 eV (70%)"}, "vibrations": "calculated", "log10_prefactor_per_second_at_250_C": 11.9}, "other_reactions": [{"equation": "BuSH → SBu* + H*, by S–H scission, opening one of the face's Si–O bonds", "notes_on_the_results": {"doubts": ["At 250 °C its product mostly falls back.", "A path with a saddle 0.12 eV lower was passed over, for its poorer product or its other stages."]}}]}}, "inhibitor_layers": {"Mo(110)": {"form": "a layer of C₄H₉S from BuSH, held by S–Mo bonds (BuSH → C₄H₉S* + ½ H₂)", "molecules_in_the_cell": 9, "molecules_per_nm2": 5.9, "height_Å": 7.8, "bonds_to_the_face": {"S–Mo": {"for_each_molecule": 3.0, "mean_Å": 2.52}}, "share_of_the_face_hidden_from_above": 1.0, "widest_opening_from_above_Å": 0.0, "widest_opening_with_one_missing_Å": 0.5, "energy_of_adding_the_first_eV": {"r²SCAN+rVV10": -3.02, "rev-vdW-DF2": -2.81, "optB88-vdW": -2.8, "spread": "0.22 eV (7%)"}, "loss_by_heat": {"equation": "C₄H₉S* → C₄H₉* + S*", "doubts": ["Some of these results are doubtful; see the notes after them."], "reaction_energy_eV": {"r²SCAN+rVV10": -0.21, "rev-vdW-DF2": -0.24, "optB88-vdW": -0.14, "spread": "0.10 eV (48%)"}, "vibrations": "calculated and estimated", "notes_on_the_results": {"doubts": ["By r²SCAN+rVV10 at 250 °C its product mostly falls back, so its rate of crossing is an upper limit on its decomposing by this path.", "In C₄H₉S* → C₄H₉* + S* nothing was followed to the gas. Its products were reached by no joined path, and may still lie far above their lowest places. So the molecule may decompose nearly as fast as it crosses that top.", "Its reaction energy is that of a lower form of the product, to which no way was calculated.", "The layer is crowded, in that its weakest molecule gains 0.7 eV less than a lone one in r²SCAN+rVV10. Any one molecule's loss can relieve that, so a fast loss may only thin the layer."]}}, "loss_by_H₂": {"equation": "C₄H₉S* + H₂ → BuSH + H*", "doubts": ["Some of these results are doubtful; see the notes after them."], "reaction_energy_with_the_by_product_in_the_gas_eV": {"r²SCAN+rVV10": 1.88, "rev-vdW-DF2": 1.78, "optB88-vdW": 2.0, "spread": "0.22 eV (12%)"}, "vibrations": "calculated", "log10_rate_per_molecule_per_second": {"r²SCAN+rVV10": [-17.1, -10.2, -5.9], "rev-vdW-DF2": [-13.7, -7.8, -4.8], "optB88-vdW": [-15.5, -9.7, -6.6], "spread": [3.4, 2.4, 1.8]}, "notes_on_the_results": {"doubts": ["Its path passes through a minimum at -1.18 eV in r²SCAN+rVV10, and its rate includes the wait there, with another state's vibrations standing in for that minimum's.", "Its saddle is that of one stage of the reaction, and wasn't joined to the reactants and the product, so a higher one may lie on the way.", "The saddle relaxes back to a split H₂, whose energy is known only in r²SCAN+rVV10. The other methods' rates shift that by their median difference in 35 like losses on this face.", "This is of H₂'s binding. No bound state of the whole molecule was found.", "The layer is crowded, in that its weakest molecule gains 0.7 eV less than a lone one in r²SCAN+rVV10. Any one molecule's loss can relieve that, so a fast loss may only thin the layer."]}}}, "SiO₂": {"form": "a layer of C₄H₉S from BuSH, held by S–Si bonds, in place of some of the face's OH (BuSH + OH* → C₄H₉S* + H₂O)", "molecules_in_the_cell": 5, "molecules_per_nm2": 3.4, "height_Å": 3.5, "bonds_to_the_face": {"S–Si": {"for_each_molecule": 1.0, "mean_Å": 2.11}}, "share_of_the_face_hidden_from_above": 0.94, "widest_opening_from_above_Å": 1.6, "widest_opening_with_one_missing_Å": 2.4, "face's_protons_left_in_the_cell": {"O–H": 1}, "energy_of_adding_the_first_eV": {"r²SCAN+rVV10": 0.24, "rev-vdW-DF2": 0.19, "optB88-vdW": 0.06, "HSE06-D3(BJ)": 0.06, "ωB97M-V": 0.2, "spread": "0.18 eV (75%)"}, "notes_on_the_results": {"doubts": ["By r²SCAN+rVV10 this form wouldn't be taken up in 100 s at 100 Pa and then stay for a second, between 100 and 300 °C, so the layer may not form.", "At 200 °C, with the inhibitor at 100 Pa and what it gives off at 0.1 Pa, this layer's free energy is about 1.7 eV a cell above that of the clean face, by r²SCAN+rVV10 and a lone molecule's thermal terms. So it would fill only with more of the inhibitor, or less of that gas."]}}}, "precursor_on_a_full_layer": {"Mo(110)": {"note": "These take the layer as given, though r²SCAN+rVV10 doesn't show it to stay at 150 or 250 or 350 °C.", "cell": "1.54 nm², with 214 atoms in the slab and its layer, 2×2 k-points and a cutoff of 510 eV", "not_searched": ["The clean face's reaction Mo(NtBu)₂(NMe₂)₂ → C₁₂H₂₉MoN₄* + H*, by C–H scission wasn't searched here."], "whole_molecule": {"held_by": "no bond or hydrogen bond, going by distances", "shortest_distances_Å": {"its H to an inhibitor's H": 2.17}, "height_of_its_Mo_above_the_undisturbed_layer's_highest_heavy_atom_Å": 4.2, "bader_charge_of_the_bound_molecule_e": 0.01, "binding_energy_eV": {"r²SCAN+rVV10": -0.67, "rev-vdW-DF2": -0.56, "optB88-vdW": -0.91, "spread": "0.35 eV (52%)"}, "vibrations": "estimated", "desorption": {"log10_rate_constant_per_second": {"r²SCAN+rVV10": ["at once", "at once", "at once"], "rev-vdW-DF2": ["at once", "at once", "at once"], "optB88-vdW": [10.2, 12.0, "at once"]}}}}, "SiO₂": "It wasn't calculated, since this layer isn't shown to stay at any of these temperatures, by any of the methods."}, "precursor_on_a_layer_with_one_molecule_missing": {"Mo(110)": {"note": "These take the layer as given, though r²SCAN+rVV10 doesn't show it to stay at 150 or 250 or 350 °C.", "cell": "1.54 nm², with 200 atoms in the slab and its layer, 2×2 k-points and a cutoff of 510 eV", "not_searched": ["The clean face's reaction Mo(NtBu)₂(NMe₂)₂ → C₁₂H₂₉MoN₄* + H*, by C–H scission wasn't searched here."], "whole_molecule": {"held_by": "no bond or hydrogen bond, going by distances", "shortest_distances_Å": {"its H to an inhibitor's H": 2.2}, "height_of_its_Mo_above_the_undisturbed_layer's_highest_heavy_atom_Å": 3.9, "bader_charge_of_the_bound_molecule_e": 0.02, "binding_energy_eV": {"r²SCAN+rVV10": -0.71, "rev-vdW-DF2": -0.68, "optB88-vdW": -1.03, "spread": "0.35 eV (49%)"}, "vibrations": "estimated", "desorption": {"log10_rate_constant_per_second": {"r²SCAN+rVV10": [12.6, "at once", "at once"], "rev-vdW-DF2": ["at once", "at once", "at once"], "optB88-vdW": [8.7, 10.9, 12.3]}}}}, "SiO₂": "It wasn't calculated, since this layer isn't shown to stay at any of these temperatures, by any of the methods."}, "comparison": {"about": "These are calculated steps on ideal slabs, and no forecast of whether or where a film grows, even where the methods agree. A rule that we built on such steps called 22 of 50 published cases of selective deposition rightly (44%), where always saying “no selectivity” gets 25. What follows comes from the same states as the rates above. The precursor's uptake is how often an empty site gains it for at least a second. Where the bound molecule stays that long, every collision is assumed to count, less any that a calculated saddle before that state turns back. Otherwise it's the collisions times the chance of its likeliest reaction that leaves its central atom there. It has a range where a product can fall back or carry that atom off, or where the whole molecule, if it ignored its neighbours, would fill most sites but leaves within a second, as the further step that uses that state up takes a second or no time. Where r²SCAN+rVV10 has a by-product leave within that second, its calculated exit is the further step, and gives no range. By our own criterion the inhibitor stays where a lone molecule takes the layer's form within 100 s at 100 Pa, and then can't return to the gas within a second. A form that loses an H to a metal, or an acidic one to a bare metallic nitride's N or a metal's adsorbed O (whose hop to the metal is assumed), stays instead unless it's over 0.2 eV uphill in free energy, with that H adsorbed or gone as H₂ at 0.1 Pa, and always where we lack the H's energy. The layer is then taken to be complete, unless heat removes one of its molecules, or takes one over the top of a scission on a metal (other than a β hydrogen's), within a second, which may only thin it, and the precursor then has no rate. Nor has it where a form that wouldn't last crosses such a top, or loses one of two fragments other than H, sooner than it returns to the gas. Otherwise, where no form stays the surface is taken to be clean, though a few molecules may still break there, and where only another form does, whose layer wasn't calculated, the precursor has no rate. A layer is full by our own cut-off on what a further molecule gains, and a missing molecule's site is as it was before the inhibitor came. Further bonds, cross-links and reactions of a molecule's leftover ligands are left out, and only a few sorts of loss were searched. A form that has given off a by-product is assumed not to return, though on a hydroxylated oxide it might, by taking a neighbouring OH's proton.", "the_inhibitor's_fate": {"Mo(110)": {"r²SCAN+rVV10": ["thins or decomposes", "thins or decomposes", "thins or decomposes"], "rev-vdW-DF2": ["thins or decomposes", "thins or decomposes", "thins or decomposes"], "optB88-vdW": ["thins or decomposes", "thins or decomposes", "thins or decomposes"]}, "SiO₂": {"r²SCAN+rVV10": ["reacts too slowly to stay", "reacts too slowly to stay", "reacts too slowly to stay"], "rev-vdW-DF2": ["reacts too slowly to stay", "reacts too slowly to stay", "reacts too slowly to stay"], "optB88-vdW": ["reacts too slowly to stay", "reacts too slowly to stay", "reacts too slowly to stay"], "HSE06-D3(BJ)": ["reacts too slowly to stay", "reacts too slowly to stay", "reacts too slowly to stay"], "ωB97M-V": ["reacts too slowly to stay", "reacts too slowly to stay", "reacts too slowly to stay"]}}, "log10_of_the_precursor's_uptake_on_Mo(110)_over_that_on_SiO₂": {"without the inhibitor": {"r²SCAN+rVV10": [0.0, 0.0, 0.0], "rev-vdW-DF2": [0.0, 0.0, 0.0], "optB88-vdW": [0.0, 0.0, 0.0], "spread": [0.0, 0.0, 0.0]}}, "at_250_C": {"without the inhibitor": "By r²SCAN+rVV10, on Mo(110) the precursor binds by 5.3 eV and stays, and is assumed to be taken up at every collision, which is an upper limit, as any barrier on its way in is left out. On SiO₂ the precursor is taken up by reacting (O–H* + Mo(NtBu)₂(NMe₂)₂ → O–Mo(NtBu)₂(NMe₂)* + HNMe₂), at about 10^4 s⁻¹. On SiO₂ DFT didn't search for a barrier on the way to that path's start, so the rate may be too high. Its calculated uptake is within tenfold on the two by all 3 methods. It's over 1 s⁻¹ on both by all 3 methods."}}, "run_times": {"about": "Measured hours of all the calculations that this pair draws on, most of which other records share. A card is a GPU.", "programs": ["dft", "dft", "PET-MAD-S 1.6.0", "simple-dftd3 1.7"], "r²SCAN+rVV10": {"core_hours": 2986.83, "card_hours": 0.09}, "rev-vdW-DF2": {"core_hours": 285.97}, "optB88-vdW": {"core_hours": 303.92}, "HSE06-D3(BJ)": {"core_hours": 0.19, "card_hours": 0.13}, "ωB97M-V": {"core_hours": 0.68, "card_hours": 0.23}, "searches, and other runs": {"core_hours": 900.71, "card_hours": 0.26}}}